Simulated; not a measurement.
{"material": "amorphous Hf₅₀Si₅₀ oxynitride with 50% N", "nominal_atomic_percent": {"Hf": 19.23, "N": 30.77, "O": 30.77, "Si": 19.23}, "how_its_cells_were_made": "The learned potential PET-MAD-S 1.6 cooled 6 melts of about 104 atoms (starting temperature 4100 to 4500 K) at 91 to 99 K/ps, with its pressure corrected to DFT's, to 45% of their starting temperature, and then to 300 K in a few ps. VASP, in r²SCAN+rVV10 without spin, then relaxed each glass's atoms and volume at 0 K. Springs kept the hot anions from pairing. So fast a quench leaves more disorder than a real glass has, and the composition may really crystallise or unmix.", "cell": "Number 5 of 6. One cell's values scatter about the glass's.", "atoms_in_the_cell": {"Hf": 20, "N": 32, "O": 32, "Si": 20}, "structure": {"method": "A learned potential's quench, last relaxed in r²SCAN+rVV10 by our DFT code.", "cubic_cell_side_angstrom": 10.932, "positions_angstrom": {"Hf": [[2.64, 2.25, 4.75], [1.18, 10.29, 5.95], [3.62, 8.27, 6.39], [3.44, 10.7, 8.94], [1.5, 2.4, 7.81], [10.85, 9.2, 0.99], [6.92, 7.83, 4.95], [1.31, 8.08, 8.89], [8.07, 3.39, 9.32], [5.26, 8.5, 2.34], [6.04, 3.08, 5.16], [7.85, 2.21, 1.92], [6.95, 0.09, 3.95], [1.71, 7.49, 3.46], [2.68, 5.27, 6.88], [4.07, 5.68, 3.35], [2.66, 6.72, 0.49], [10.51, 1.55, 4.23], [4.7, 0.72, 1.15], [8.78, 10.22, 6.41]], "N": [[7.43, 4.57, 4.85], [2.26, 5.36, 2.29], [3.01, 3.22, 6.54], [6.13, 6.65, 3.35], [8.81, 1.1, 3.22], [4.37, 4.8, 8.15], [10.59, 6.78, 8.27], [6.16, 2.07, 3.35], [4.31, 3.72, 4.31], [2.42, 9.61, 7.46], [5.66, 2.6, 7.1], [9.22, 0.24, 8.34], [2.51, 9.16, 4.67], [4.9, 4.41, 1.81], [7.13, 0.53, 6.06], [7.59, 4.36, 1.98], [1.16, 1.43, 6.07], [8.85, 8.92, 1.66], [7.0, 9.4, 8.84], [10.67, 9.18, 9.97], [8.71, 6.77, 3.77], [3.05, 6.48, 5.11], [1.04, 4.39, 7.86], [6.26, 8.51, 0.45], [3.57, 7.51, 2.34], [8.22, 9.34, 4.39], [10.74, 9.33, 7.34], [8.29, 8.0, 6.84], [6.5, 4.49, 10.12], [6.43, 10.6, 1.97], [1.04, 0.55, 9.1], [9.92, 4.38, 9.78]], "O": [[1.29, 6.05, 10.02], [4.45, 8.77, 8.97], [10.67, 4.13, 1.64], [2.91, 0.7, 10.92], [3.87, 0.64, 4.73], [3.61, 2.03, 2.32], [4.87, 0.06, 7.57], [9.03, 2.5, 0.18], [5.11, 10.7, 10.33], [1.57, 0.49, 3.72], [10.79, 8.68, 3.37], [6.97, 1.26, 8.85], [4.37, 6.22, 10.46], [6.12, 2.37, 0.7], [1.01, 3.18, 3.7], [0.51, 0.18, 1.0], [0.85, 2.57, 10.83], [10.21, 10.79, 5.23], [3.42, 2.05, 8.71], [10.68, 7.5, 5.59], [5.73, 8.02, 6.64], [1.03, 7.63, 1.52], [2.73, 7.07, 7.73], [0.28, 5.74, 3.75], [6.43, 6.7, 8.71], [3.79, 10.23, 2.38], [8.21, 3.83, 7.44], [2.41, 8.51, 10.48], [8.06, 10.77, 10.85], [9.78, 5.24, 5.9], [9.48, 2.74, 5.4], [5.61, 9.21, 4.26]], "Si": [[7.87, 10.83, 9.25], [7.46, 5.49, 3.3], [9.18, 8.5, 3.26], [10.41, 3.44, 0.17], [6.13, 1.02, 7.36], [5.65, 9.17, 9.95], [10.64, 10.37, 8.8], [6.22, 4.14, 0.84], [7.48, 9.65, 0.99], [10.04, 6.28, 4.73], [6.89, 7.99, 7.87], [10.0, 7.75, 7.12], [0.9, 4.52, 2.73], [2.99, 10.55, 3.78], [5.35, 5.59, 9.34], [4.78, 3.04, 2.79], [8.71, 4.04, 5.91], [0.17, 5.34, 8.96], [1.3, 0.98, 10.77], [4.23, 3.15, 7.76]]}}, "density": {"method": "The volume that VASP's r²SCAN+rVV10 gave after the learned potential's quench.", "known_error": "It was 4% from the measured density (root mean square) in 45 oxide glasses and dense films.", "g_per_cm3": 6.47}, "thermal_conductivity": {"method": "Calculated by the harmonic theory of Allen and Feldman, in r²SCAN+rVV10 without spin, by our plane-wave PAW DFT code. That relaxed the cell's atoms again at its volume, to 0.003 eV/Å, and found its force constants by perturbation theory, at 500 eV and Γ. They were interpolated to 4×4×4 wavevectors, with the long-ranged forces of the Born charges. A mode's diffusivity sums its couplings to the others by the heat flux, and we gave that sum's delta function a Gaussian's standard deviation of 1.4 meV, which is four spacings of the lower half of the modes. The modes have Bose–Einstein statistics, and the structure is frozen at every temperature. Anharmonicity, the long free paths of sound waves, any electrons' heat and a film's interfaces are left out.", "known_error": "It usually reads low, and it failed its check on films. For about 55 bulk oxide glasses at room temperature, it gave a median 0.8 of the measured value, and 0.65 to 1.1 for eight in ten. About a quarter of those were measured as diffusivities, which we multiplied by our own heat capacities. For 19 oxide and nitride films the median was 0.8 too, but that range was 0.5 to 1.6, and it predicted the changes between one laboratory's films no better than assuming none. In–Zn and In–Ga–Zn oxides read 0.45 to 0.75, and no oxide of Hf or Zr could be checked. Other temperatures are nearly unchecked, and the cold values can be much lower still, as Si₃N₄'s was at 100 K.", "at_300_k_w_per_m_k": 0.663, "along_x_y_and_z_at_300_k_w_per_m_k": [0.658, 0.664, 0.667], "by_temperature_w_per_m_k": {"100 K": 0.293, "150 K": 0.418, "200 K": 0.521, "250 K": 0.601, "300 K": 0.663, "400 K": 0.748, "500 K": 0.799, "600 K": 0.832}}, "dielectric_response": {"method": "Perturbation theory in r²SCAN+rVV10 by our DFT code, on a shifted 2×2×2 mesh, with the ions' part from the harmonic modes at Γ. One soft mode can dominate that part in a cell.", "known_error": "These weren't themselves checked against measurements. In 356 oxide cells both constants were a median 2% above those of a method in VASP, whose static constant erred by about 25% against measured oxides. That one was 1.6 to 1.8 times too high for five of nine films with much La or Zr, and only 0.4 to 0.6 of the four highest measured constants, those of Nb₂O₅, SrTa₂O₆, LaLuO₃ and a bismuth borate.", "electronic_dielectric_constant": 4.42, "static_dielectric_constant": 15.0, "mean_born_charges_e": {"Hf": 4.55, "N": -2.75, "O": -2.24, "Si": 3.42}}, "run_times": ["r²SCAN+rVV10 relaxation, perturbation theory with a field and Allen–Feldman sums in our DFT code (104 atoms): 730 s on 16 vCPUs (AMD EPYC)."]}